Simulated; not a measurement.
{"formula": "Fe3F8·2H2O", "space_group": "P-1", "property": "effective masses", "method": {"name": "r²SCAN+U without spin–orbit coupling or phonons, as the bare bands' conductivity masses, averaged over each edge's carriers at 300 K", "program": "The DFT code and BoltzTraP2 26.3.1"}, "notes": ["A carrier's mass is the harmonic mean over directions.", "The distance to the next band is the least at one k-point, among the states within 0.1 eV of the edge.", "A density-of-states mass is that of one band with both spins which would hold as many carriers.", "The moments are held in their order, which a real crystal may have lost at 300 K. Another order, even of nearly the same energy, can halve or double a heavy mass.", "Values are capped at 50 mₑ. A heavier mass is only rough, and the interpolation's noise can make it far too light.", "These masses can depend strongly on the U, and with the same U two codes differed by a quarter in one of our tests. Real carriers in such a crystal may hop as small polarons, which are left out.", "Coordinates of k are in the reciprocal axes of the conventional cell.", "The remaining notes are on the crystal's structure and ground state.", "The crystal's structure is within 0.1 Å of space group C2/m.", "In our tests on five chlorides and bromides, the gap in r²SCAN with a U was up to 1.5 eV too narrow. We have tested no fluoride, whose gap may be several eV too narrow.", "r²SCAN+U can choose the wrong magnetic order, or give one to a crystal that really has none.", "With a U, an order of the d orbitals can distort a crystal far more than it really does."], "caution": "Some of these results are doubtful; see the notes after them.", "values": {"electron_mass_mₑ": "over 50", "electron_masses_by_direction_mₑ": {"at 36° from the normal to the ab plane": "over 50", "at 40° from a": "over 50", "at 43° from the normal to the bc plane": "over 50"}, "electron_density_of_states_mass_mₑ": 38, "effective_density_of_conduction_states_at_300_K_per_cm3": 5.9e+21, "conduction_bottom_at": "zone-boundary point k = (0.5, 0, 0.5)", "distance_to_the_next_conduction_band_of_its_spin_eV": 0.0, "distance_to_the_conduction_bottom_of_the_other_spin_eV": 0.01, "hole_mass_mₑ": 37, "hole_masses_by_direction_mₑ": {"at 30° from the normal to the ab plane": 14, "at 36° from b": "over 50", "at 30° from the normal to the bc plane": "over 50"}, "hole_density_of_states_mass_mₑ": 14, "effective_density_of_valence_states_at_300_K_per_cm3": 1.2e+21, "valence_top_at": "zone-boundary point k = (0.5, −0.5, 0)", "distance_to_the_next_valence_band_of_its_spin_eV": 2.96, "distance_to_the_valence_top_of_the_other_spin_eV": 1.56}, "structure": {"cell": {"a": 5.297, "b": 5.3, "c": 7.389, "alpha": 71.39, "beta": 71.06, "gamma": 89.12}, "sites": [["Fe", "1a", 0, 0, 0], ["Fe", "1e", 0.5, 0.5, 0], ["Fe", "1f", 0.5, 0, 0.5], ["O", "2i", 0.2507, 0.7531, 0.4428], ["H", "2i", 0.1084, 0.8192, 0.3895], ["H", "2i", 0.3149, 0.6068, 0.3929], ["F", "2i", 0.1636, 0.0643, 0.7126], ["F", "2i", 0.1728, 0.6738, 0.0612], ["F", "2i", 0.3035, 0.1938, 0.0023], ["F", "2i", 0.4347, 0.3437, 0.2873]], "relaxed_in": "r²SCAN+U (U = 2.5 eV on Fe)", "starting_structure": "a measured one from the Crystallography Open Database"}, "ground_state": {"method": "r²SCAN+U", "program": "dft", "energy_above_hull_meV_per_atom": 0, "magnetic_order": "ferrimagnetic", "kind_of_order_is_decided_in_this_method": false}, "notes_on_the_results": {"notes": ["Electrons, whose edge lies at the zone-boundary point k = (0.5, 0, 0.5): 58 mₑ at 36° from the normal to the ab plane, 120 at 40° from a and 160 at 43° from the normal to the bc plane, with a harmonic mean of 96. Their density-of-states mass, that of one band with both spins which would hold as many carriers as all their valleys do, is 38.3 mₑ. At the edge's own wavevector, the next band of its spin lies 0.04 eV higher. Among the states within 0.1 eV of the edge, that vertical distance falls to zero. The other spin's edge lies about 0.01 eV higher.", "Holes, whose edge lies at the zone-boundary point k = (0.5, −0.5, 0): 14.5 mₑ at 30° from the normal to the ab plane, 130 at 36° from b and 190 at 30° from the normal to the bc plane, with a harmonic mean of 36.5. Their density-of-states mass, that of one band with both spins which would hold as many carriers as all their valleys do, is 13.5 mₑ. At the edge's own wavevector, the next band of its spin lies 3.01 eV lower. Among the states within 0.1 eV of the edge, that vertical distance falls to about 2.96 eV. The other spin's edge lies about 1.56 eV lower.", "HSE06 puts the conduction bottom at zone-boundary point k = (0, 0.5, 0.5), so the electrons' masses may differ from these.", "The gap of these bands, 0.75 eV, is well under HSE06's, 1.32, but HSE06 can overstate the gaps of such compounds, so either may be the nearer.", "The remaining notes are on the crystal's structure and ground state.", "The crystal's relaxation began in space group C2/m with 17 atoms in the primitive cell, and didn't keep that symmetry.", "The magnetic order is undecided, since the lowest states are too close to rank with confidence."], "on_the_method": {"known_error": "We have no test on magnets or on bands as narrow as its electrons' and holes', whose masses depend strongly on the functional and the U, and whose real carriers often hop as small polarons."}}, "run_times": {"this_property": ["r²SCAN+U single point with band energies, 4 runs (17 atoms, 240 k-points, spin-polarised): from 26 s (bands at 40 k-points) to 39 s (bands at 320 k-points) on 16 vCPUs (AMD EPYC), summing to 2.1 min.", "BoltzTraP2, band interpolation and Boltzmann transport (17 atoms, 7 bands, 166 irreducible k-points): 9 s on 4 vCPUs (AMD EPYC).", "Together these used 34 vCPU-minutes."]}}